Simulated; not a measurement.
{"formula": "PaIr3", "space_group": "Pm-3m", "property": "orbital make-up of the electronic states", "method": {"name": "r²SCAN, with Löwdin's projections of the states", "program": "our DFT code", "known_error": "In our tests on 61 crystals, our DFT code and VASP agreed within 0.05 eV on a centre and 1 point on a share nine times in ten, but another choice of orbitals often changes a share by 10 to 60% of itself, and typically moves a centre by 0.1 eV, or by 0.3 for an early metal's d and 0.7 for a metal's p."}, "notes": ["Our DFT code projects the states on free atoms' orbitals, made orthogonal by Löwdin's method, and our own script averages over energy, so counts and shares are approximate.", "A shell's centre is the mean energy of the middle 80% of its filled states, over all its element's atoms, and its marks are the means around their 10% and 90% points. Its count includes its share of the bonds, so a formally empty shell has one too.", "Energies are from the Fermi level, and states are counted down to −12 eV, or −17 for Pa 6d. A shell may have gaps between its marks, so its centre is a mean and needn't be a level. Weight in a distant band can pull a mark far out, and the centre too.", "In reality the 5f states of Pa are much changed by spin–orbit coupling and by correlation, which are left out, so their figures are only a rough guide.", "Densities of states are of both spins, and are converged to about 5%, except beside narrow peaks and in dips. Those at the Fermi level are averaged over about 0.1 eV, so beside a steep edge they take in its tail.", "The rest of the states lies in shells that aren't named, such as most elements' outer s, or in no orbital, as between the atoms. Most metals' empty p shells aren't projected on, so their neighbours' counts and shares take in part of that weight.", "The d shell of Pa is wide enough to take in part of the neighbours' states, so its weight in the filled states and at the Fermi level can be too high.", "These states are calculated without spin–orbit coupling, which would split Ir 5d.", "The remaining notes are on the crystal's structure and ground state.", "Few compounds of Pa have been made, so a missing competing phase is likelier than usual.", "DFT can miss strong correlation in the 5f bands of protactinium, so the real states at the Fermi level may be quite different."], "structure": {"cell": {"a": 4.063}, "sites": [["Pa", "1a", 0, 0, 0], ["Ir", "3c", 0, 0.5, 0.5]], "relaxed_in": "r²SCAN", "starting_structure": "a measured one from the Crystallography Open Database"}, "values": {"filled_shells": {"Pa 6d": {"electrons_per_atom": 3.4, "centre_eV": -4.11, "lower_mark_eV": -6.3, "upper_mark_eV": -1.2}, "Pa 5f": {"electrons_per_atom": 1.7, "centre_eV": -2.49, "lower_mark_eV": -4.8, "upper_mark_eV": -0.8}, "Ir 5d": {"electrons_per_atom": 7.7, "centre_eV": -3.26, "lower_mark_eV": -5.6, "upper_mark_eV": -1.3}}, "states_at_the_fermi_level_per_eV_per_atom": 0.42, "mean_states_per_eV_per_atom_in_ranges_from_the_fermi_level": {"−1.5 to 0 eV": 0.7, "−0.3 to 0 eV": 0.42, "0 to 0.3 eV": 0.48, "0 to 1.5 eV": 0.51}, "shares_at_the_fermi_level_percent": {"Ir 5d": 72, "Pa 5f": 11, "Pa 6d": 7, "the rest": 10}, "states_at_the_fermi_level_per_eV_per_atom_of_its_element": {"Pa 6d": 0.12, "Pa 5f": 0.19, "Ir 5d": 0.4}}, "ground_state": {"method": "r²SCAN", "program": "our DFT code", "energy_above_hull_meV_per_atom": 0, "magnetic_order": "none"}, "notes_on_the_results": {"notes": ["Within 1.5 eV of the Fermi level the density of states, per eV and atom and averaged over about 0.1 eV, is highest (2.25) at the upper end of that range. Within 1.5 eV of the Fermi level it is lowest (0.17) at +1.05 eV."]}, "run_times": {"this_property": ["Our DFT code, r²SCAN single point with density of states (4 atoms, 9×9×9 k-mesh, 16×16×16 k-mesh for the density of states): 13 s on 4 vCPUs (AMD EPYC)."]}}